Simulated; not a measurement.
{"formula": "CaY4Si3O13", "space_group": "P6_3", "property": "piezoelectric response", "method": {"name": "r²SCAN, from the Berry phases and stresses of strained cells, the Born charges and the vibrations at Γ, at 0 K", "program": "dft", "known_error": "In our tests of r²SCAN on three crystals like wurtzite, d₃₃ was 2 to 20% from the measured one, and a soft crystal's coefficients, or those whose electrons' and atoms' parts largely cancel, can be much further off."}, "notes": ["The coefficients are the independent ones of one domain, in Voigt's notation, with x along a and y in the plane of a and b. e is for a held strain, and d for a free crystal. Both change sign in the inverted crystal.", "The remaining notes are on the crystal's structure and ground state.", "The gap in r²SCAN is typically 20 to 30% too narrow, by our tests."], "caution": "Some of these results are doubtful; see the notes after them.", "values": {"largest_longitudinal_e_C_per_m2": null, "largest_longitudinal_d_pC_per_N": null, "largest_shear_d_pC_per_N": null, "size_of_hydrostatic_d_pC_per_N": null, "largest_longitudinal_g_mV_m_per_N": null, "largest_thickness_coupling_k2_percent": null, "largest_shear_thickness_coupling_k2_percent": null, "largest_clamped_film_e31f_C_per_m2": null, "largest_harvesting_figure_GPa": null, "e_C_per_m2": null, "d_pC_per_N": null}, "structure": {"cell": {"a": 9.346, "c": 6.79}, "sites": [["Ca", "2b", "1/3", "2/3", 0.0006], ["Y", "2b", "1/3", "2/3", 0.4972], ["Y", "6c", 0.0031, 0.7661, 0.2471], ["Si", "6c", 0.0273, 0.6288, 0.7493], ["O", "2a", 0, 0, 0.2445], ["O", "6c", 0.0893, 0.751, 0.558], ["O", "6c", 0.0914, 0.7547, 0.9364], ["O", "6c", 0.1255, 0.5261, 0.7402], ["O", "6c", 0.1705, 0.4865, 0.2561]], "relaxed_in": "r²SCAN", "starting_structure": "a guess, made by putting other elements into another crystal's structure, and relaxing or resizing it with learned potentials"}, "ground_state": {"method": "r²SCAN", "program": "dft", "energy_above_hull_meV_per_atom": 0, "magnetic_order": "none"}, "notes_on_the_results": {"notes": ["The numbers that follow are only as calculated, and are too unsure to count as results. A small error in the forces would change the coefficients e by more than a quarter, mostly through the vibration at 35 cm⁻¹. That vibration's kinetic energy is 48% O, 36% Y and 10% Ca.", "Piezoelectric stress coefficients, with x along a and y in the plane of a and b: e₁₄ = 0.71, e₁₅ = −0.80, e₃₁ = −0.19 and e₃₃ = −0.04 C/m². Strain coefficients, for a free crystal, as calculated but too unsure to count: d₁₄ = 21.1, d₁₅ = −23.5, d₃₁ = −0.9 and d₃₃ = 0.5 pC/N.", "Elastic constants, with the atoms free and no field: C₁₁ = 214, C₁₂ = 71.1, C₁₃ = 109, C₃₃ = 279 and C₄₄ = 33.9 GPa.", "The longitudinal e is largest in size along any direction 54° from c, at −0.69 C/m². Of that, 0.00 comes from the electrons with the atoms held, and −0.69 from the atoms' shifts, to which the vibration at 35 cm⁻¹ (48% O, 36% Y and 10% Ca, by kinetic energy) gives −0.59.", "The coupling k² of a plate's longitudinal thickness vibration is too unsure to count as a result, since a strain or a vibration is so soft that a small error in its stiffness would change it by more than a quarter. A shear thickness vibration's k² is too unsure to count as a result, since a small error in the forces would change it by more than a quarter.", "A clamped film's transverse coefficient e₃₁,f is too unsure to count as a result, since a small error in the forces would change it by more than a quarter.", "The strain coefficients d are too unsure to count one by one, since together they would change by more than a quarter with C₁₁, C₂₂, … C₆₆ each 1 GPa stiffer and the vibrations stiffer by their likely error. Most of that change comes from the vibrations, the lowest of which is at 35 cm⁻¹. So stiffened, the largest longitudinal d would be 4.6 pC/N, a plate's largest voltage coefficient g would be 33.0 mV m/N and the largest shear coefficient would be 11.4 pC/N. The hydrostatic coefficient, which is the polarisation that an equal pressure on all sides gives, is less sensitive, and is 1.2 pC/N in size. For a field along the polar axis, in whichever sense gives the larger result, the least of the three principal strain coefficients is −0.5 pC/N. That is no further from zero than its error of 0.8 pC/N, so its sign isn't settled.", "Those oversensitive figures came out as follows: the longitudinal k² 1.7%, the shear k² 10.3%, e₃₁,f 1.54 C/m², e₃₁,f²/ε 14.7 GPa, the largest longitudinal d 9.3 pC/N, a plate's largest g 57.0 mV m/N and the largest shear coefficient 23.5 pC/N."]}, "run_times": {"this_property": ["r²SCAN DFPT Γ-point phonons, permittivity and Born charges with their ground state (42 atoms, 36 k-points, further k-points of its own for the field's response): 7.5 min on 16 vCPUs (Intel Xeon).", "r²SCAN single point with Berry-phase polarisation, 3 runs (42 atoms, 36 k-points): 69 to 70 s each on 4 vCPUs (Intel Xeon), summing to 3.5 min.", "r²SCAN single point with Berry-phase polarisation, 2 runs (42 atoms, 36 k-points): 12 to 34 s each on 16 vCPUs.", "Together these used 2.4 vCPU-hours."]}}